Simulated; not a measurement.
{"step": "Sc(Me-amd)Cp2* → ScCp2* + Me-amd*", "abbreviations": {"Me-amd": "N,N'-dimethylacetamidinate, C4H9N2", "Cp": "cyclopentadienyl, C5H5"}, "face": "Al₃Sc(111)", "about": "Part of a network of reactions for the thermal atomic layer deposition of Al3Sc on itself. The slab was cut from the crystal at rev-vdW-DF2's lattice (a = 4.094 Å), and is 7.3 Å thick, with its lowest 50% of atoms held and Al and Sc outermost. In rev-vdW-DF2 it had the lowest surface energy of 9 endings of 5 low-index faces that aren't polar, each in its smallest cell, at chemical potentials midway between those of the film's equilibria with its two neighbouring solids. In rev-vdW-DF2's tests of this slab with Cl, CO and an adatom, a finer k-mesh than the energies' moved an energy of adsorption by up to 0.03 eV (2.3%), a wider cell (where the site was the same) by 0.04 eV (2.8%), and more held layers by 0.11 eV (7.6%), where the percentages are of those energies' mean size.", "method": "Plane-wave PAW DFT in our DFT code. rev-vdW-DF2 made the structures and vibrations, from starts that learned potentials proposed, and r²SCAN+rVV10, optB88-vdW and RPBE are single points on those structures. optB88-vdW is close kin to rev-vdW-DF2, so their agreement shows little, and RPBE has no dispersion, so it binds large fragments too weakly. A star marks what is adsorbed. Each fragment is alone in its cell on a clean face, where a film that grows is crowded and rough. Energies are electronic, with no zero-point energy unless they say so. The slab is Al84Sc28, with its lowest 56 atoms held, in a cell of 2.03 nm² by 27.5 Å, with a dipole correction. Its k-mesh is 2×2 shifted for structures and 2×2 shifted for energies, which are extrapolated from a Gaussian smearing of 0.2 eV. Each energy had a search for lower electronic states. rev-vdW-DF2's also tested for a magnet, and the other methods have spin only where it found one. Wavenumbers are with the slab held still, so by the reduced mass the stretch of a bond to one of its atoms is too low, by up to about half where that atom is much the lighter. Reactants and products are each at their lowest found, and apart, from runs that aren't among those timed here. For a metal complex that any cycle doses, a whole silane, H2, O2, O3 and N2O, that is only among the forms in which it lands from the gas. Free molecules and solids were relaxed in rev-vdW-DF2 too, in cells and meshes of their own, and each method has one cutoff for them and the slab. Atoms count as bonded within 1.22 times the sum of their covalent radii plus 0.1 Å, and hollows of different stacking aren't told apart.", "search": "The learned potential PET-MAD began 64 scans, and refined the lowest. Another learned potential climbed from 32 copies of the lowest tops. DFT tried 5 of the lowest paths, and a lower one may exist. Moves between sites and conformers are taken to be faster than the step. One calculator jumped between all these structures, which is the likely cause of any warning on its trajectory's energy.", "known_errors": ["Against 15 barriers of small molecules on Ru, Rh, Ir and NiAl, derived from measurements (three are those of functionals that match molecular beams, one of them RPBE), the mean absolute error was 0.41 eV (46% of the mean size) in rev-vdW-DF2, 0.50 (55%) in r²SCAN+rVV10, 0.35 (39%) in optB88-vdW and 0.16 (18%) in RPBE. On average rev-vdW-DF2 put the 7 from the gas 0.56 eV (77%) too low, the 5 splittings on the surface 0.29 eV (31%) too low and the 3 recombinations 0.28 eV (22%) too high. In rev-vdW-DF2, 29 differences between them of over 0.2 eV (0.87 on average) were 58% off, and 86% had the right sign. So rev-vdW-DF2 missed our pass mark (0.2 eV and 25%, with differences under 50% off and 85% right in sign). RPBE met it. Trends between faces are barely tested. No measured case had a halogen, a precursor or a large ligand, or was on Mo or a silicide.", "In all 26 whole reactions that were checked against tabulated enthalpies (of metal halides, carbonyls and RuO₄), all four methods put the way from the gaseous precursor to the film too far uphill, by a mean 1.6 to 1.9 eV a molecule (47% to 57% of the mean size). Their spread doesn't show this error, and how it's shared among the steps is unknown.", "A random 162 steps were searched again on PET-MAD alone, about three times as hard and from another seed. In rev-vdW-DF2 its top was over 0.1 eV lower (about 14% of a typical barrier) in 24, and that much higher in 11. Only 10 of the lower ones were converged saddles that lead to the products, and those were at most 0.5 eV lower.", "As a test of the program alone, VASP made r²SCAN+rVV10 single points on the same structures for 1099 steps of smaller fragments without spin. Its barriers differed from our DFT code's by a mean 0.004 eV (0.6% of their mean size), and by at most 0.03."], "outcome": "On the lowest proposed path DFT couldn't converge this step's saddle, so the barrier is only an estimate, which may be too high or too low. The top is no stationary point: DFT relaxed it with its reacting coordinates held where PET-MAD's path was highest, and with springs on any other bond within the adsorbate that was about to part. Its distances from the slab were held too, as a first relaxation slid away from that point or was otherwise unsound. ", "reaction_energy_eV": {"rev-vdW-DF2": -0.49, "r²SCAN+rVV10": -0.51, "optB88-vdW": -0.44, "RPBE": 0.57, "range": "1.08 eV, 215% of their mean size (0.07 eV without RPBE)", "signs": "differ, but only by RPBE's"}, "in_rev-vdW-DF2": {"apart": {"Sc(Me-amd)Cp2*": "C to 1 Sc (×5)", "ScCp2*": "Sc to 3 Al and 1 Sc; C to 1 Sc (×5)", "Me-amd*": "N to 1 Al and 1 Sc (×2); C to 1 Al and 1 Sc"}, "at_the_top": {"bonds_to_the_slab_Å": {"Sc1–Al(s)": [2.92, 2.96, 3.13], "Sc1–Sc(s)": [3.67], "N6–Sc(s)": [2.2], "C17–Sc(s)": [2.55], "C19–Sc(s)": [2.57], "C21–Sc(s)": [2.62], "C23–Sc(s)": [2.63], "C25–Sc(s)": [2.59]}, "own_bonds_Å": {"C2–N6": 1.47, "N6–C7": 1.36, "C7–C8": 1.51, "Sc1–N12": 2.61, "C7–N12": 1.32, "N12–C13": 1.46, "Sc1–C17": 2.69, "Sc1–H18": 2.15, "C17–C19": 1.43, "C19–C21": 1.42, "C21–C23": 1.43, "C17–C25": 1.43, "C23–C25": 1.42, "Sc1–C27": 2.48, "Sc1–C29": 2.54, "C27–C29": 1.42, "Sc1–C31": 2.53, "C29–C31": 1.42, "Sc1–C33": 2.48, "C31–C33": 1.42, "Sc1–C35": 2.45, "C27–C35": 1.42, "C33–C35": 1.42}, "bader_charge_e": -0.46, "bader_charges_e": {"Sc1": 1.55, "C2": 0.32, "N6": -1.2, "C7": 0.99, "C8": -0.0, "N12": -1.2, "C13": 0.33, "C17": -0.23, "C19": -0.14, "C21": -0.16, "C23": -0.17, "C25": -0.19, "C27": -0.16, "C29": -0.14, "C31": -0.16, "C33": -0.15, "C35": -0.14}, "work_function_eV": {"clean": 4.43, "with_it": 3.69}, "d_band_centre_of_the_bonded_atoms_when_clean_eV": 1.96, "largest_move_of_a_slab_atom_Å": 0.47, "wavenumbers_cm-1": "79i 28 44 51 53 61 68 81 88 96 110 123 137 142 153 160 187 211 224 234 244 251 269 278 287 334 363 395 501 535 574 577 594 598 600 626 725 761 762 774 784 789 805 816 827 828 829 857 868 890 939 984 991 993 1004 1017 1020 1033 1045 1049 1067 1076 1090 1093 1111 1124 1127 1128 1234 1270 1328 1331 1340 1342 1353 1360 1381 1400 1402 1414 1418 1422 1425 1428 1432 1437 1439 1459 1507 2863 2889 2924 2942 2957 2969 2991 3006 3025 3052 3064 3104 3113 3115 3120 3122 3140 3141 3165", "structure_Å": "Sc1 0.00 0.00 2.29; C2 1.60 3.88 2.93; H3 0.65 4.28 2.55; H4 1.52 3.83 4.04; H5 2.38 4.63 2.69; N6 1.85 2.57 2.33; C7 2.69 1.74 3.00; C8 3.82 2.29 3.84; H9 3.78 1.91 4.87; H10 3.83 3.38 3.86; H11 4.78 1.96 3.42; N12 2.50 0.44 2.87; C13 3.48 -0.46 3.47; H14 3.40 -1.45 2.99; H15 4.52 -0.13 3.33; H16 3.29 -0.59 4.55; C17 0.89 -2.51 2.67; H18 1.27 -1.56 3.06; C19 1.74 -3.66 2.66; H20 2.81 -3.66 2.85; C21 0.93 -4.81 2.48; H22 1.27 -5.84 2.52; C23 -0.42 -4.38 2.37; H24 -1.30 -5.03 2.35; C25 -0.46 -2.97 2.48; H26 -1.37 -2.39 2.55; C27 -0.68 0.10 4.67; H28 -0.11 -0.46 5.41; C29 -1.85 -0.35 4.00; H30 -2.34 -1.31 4.13; C31 -2.28 0.68 3.13; H32 -3.21 0.68 2.55; C33 -1.40 1.79 3.29; H34 -1.49 2.74 2.78; C35 -0.42 1.42 4.24; H36 0.39 2.05 4.59; Sc(s) 1.96 2.26 0.16; Al(s) 1.48 -0.57 -0.20; Al(s) -1.29 -1.45 -0.16; Al(s) -0.78 1.41 -0.15; Sc(s) 0.83 -3.39 0.28"}}, "notes": ["Sc(Me-amd)Cp2* is taken as it lands from the gas, with no full bond from its Sc to the slab. A form with one may be much lower, and may be the one in which it lands on another face.", "Whatever has over nine atoms other than H is in a wider cell than the rest. Each energy is taken against its own cell's clean slab.", "Another path has a saddle in rev-vdW-DF2, at +1.19 eV from this top.", "In RPBE the reactant lies above the free molecule at this structure, so that method's rates here mean little."], "run_times": ["a search for a fragment's poses with the learned potential PET-MAD (148 atoms): 2,035 s on 16 vCPUs (AMD EPYC).", "a search for a step's saddles with the learned potential PET-MAD (148 atoms): 6,558 s on 16 vCPUs (AMD EPYC).", "rev-vdW-DF2 search for a saddle and its ends in our DFT code, with the learned potential PET-MAD choosing the steps, 2 runs (148 atoms): 960 to 4,954 s each on 16 vCPUs (AMD EPYC).", "rev-vdW-DF2 relaxation of a slab in our DFT code (112 atoms): 53 s on 16 vCPUs (AMD EPYC).", "rev-vdW-DF2 single point on a slab in our DFT code, with a search for lower electronic states, 3 runs (112 to 148 atoms): 47 to 405 s each on 16 vCPUs (AMD EPYC).", "r²SCAN+rVV10 single point on a slab in our DFT code, with a search for lower electronic states, 2 runs (112 to 148 atoms): 147 to 153 s each on 16 vCPUs (AMD EPYC).", "optB88-vdW single point on a slab in our DFT code, with a search for lower electronic states, 2 runs (112 to 148 atoms): 37 to 110 s each on 16 vCPUs (AMD EPYC, Intel Xeon).", "RPBE single point on a slab in our DFT code, with a search for lower electronic states, 2 runs (112 to 148 atoms): 37 to 61 s each on 16 vCPUs (AMD EPYC).", "searches for saddles and their ends with a learned potential, and not DFT (148 atoms): 42 s on one shared H100.", "rev-vdW-DF2 relaxation of a held top in our DFT code, with the learned potential PET-MAD choosing the steps (148 atoms): 136 s on 16 vCPUs (AMD EPYC).", "rev-vdW-DF2 force constants of an adsorbate by finite differences in our DFT code, 6 runs (148 atoms): 862 to 1,974 s each on 16 vCPUs (AMD EPYC, Intel Xeon)."]}